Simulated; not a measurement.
{"formula": "NbV5Ga2", "space_group": "Pbam", "property": "plasma frequency and Fermi velocity", "method": {"name": "r²SCAN", "program": "The DFT code and BoltzTraP2 26.3.1", "known_error": "In our tests on 28 metals, its plasma frequencies missed the measured ones by 13% in the median and were mostly too high, most of all in the magnets Fe and FeSn, at 1.7 and 2.6 times the measured."}, "notes": ["BoltzTraP2 interpolated the bands from 2795 irreducible k-points. The sums over the Fermi surface are at 300 K, without spin–orbit coupling. The plasma frequency is Drude's, unscreened. All electrons are taken to have one mean free path λ, which isn't calculated. Correlations that make electrons heavier are left out.", "These are the figures of the magnetic order that is given, and can change much with that order."], "caution": "The crystal's structure or ground state is in some doubt; see the notes after the results.", "structure": {"cell": {"a": 5.241, "b": 10.369, "c": 4.147}, "sites": [["Nb", "2a", 0, 0, 0], ["V", "2c", 0, 0.5, 0], ["V", "4g", 0.0862, 0.2585, 0], ["V", "4h", 0.1983, 0.8685, 0.5], ["Ga", "4h", 0.2009, 0.6214, 0.5]], "relaxed_in": "r²SCAN", "starting_structure": "a calculated one from the Alexandria database"}, "values": {"plasma_frequency_eV": 2.56, "rms_fermi_velocity_1e5_m_per_s": 2.11, "resistivity_times_mean_free_path_1e-16_ohm_m2": 17.7, "lowest_plasma_frequency_eV": 2.39, "highest_plasma_frequency_eV": 2.73, "resistivity_times_mean_free_path_along_best_axis_1e-16_ohm_m2": 15.4, "resistivity_times_mean_free_path_along_worst_axis_1e-16_ohm_m2": 20.4, "spin_polarisation_of_current_percent": -3}, "ground_state": {"method": "r²SCAN", "program": "dft", "energy_above_hull_meV_per_atom": 87, "magnetic_order": "ferromagnetic", "kind_of_order_is_decided_in_this_method": false}, "notes_on_the_results": {"notes": ["The plasma frequency is 2.73 eV along a, 2.55 along c and 2.39 along b, with a root mean square of 2.56.", "The resistivity times λ is 15.4 × 10⁻¹⁶ Ω m² along a, 18.0 along c and 20.4 along b, with a harmonic mean of 17.7.", "The mean plasma frequency is 1.79 eV for the majority spin and 1.83 eV for the minority spin, which add in squares. In these sums the two spins have 0.48 and 0.32 states per eV and atom, with root-mean-square velocities of 1.89 and 2.40 × 10⁵ m/s. With one relaxation time, the current's spin polarisation is 3%, in favour of the minority spin.", "The remaining notes are on the crystal's structure and ground state.", "The magnetic order is undecided, since the lowest states are too close to rank with confidence. DFT often gives a metal weak moments that the real one lacks, so this one's may not be real."]}, "run_times": {"this_property": ["r²SCAN single point with band energies, 16 runs (16 atoms, 378 k-points, spin-polarised): from 49 s (bands at 466 k-points) to 2.1 min (bands at 320 k-points) on 16 vCPUs (Intel Xeon), summing to 23 min.", "BoltzTraP2, band interpolation and Boltzmann transport, 5 runs (16 atoms): from 5 s (21 bands, 72 irreducible k-points) to 55 s (23 bands, 2,795 irreducible k-points) on 4 vCPUs (Intel Xeon), summing to 83 s.", "Together these used 6.3 vCPU-hours."]}}